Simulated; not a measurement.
{"formula": "K3MnCl6", "space_group": "P2_1/c", "property": "magnetic ground state among collinear orders", "method": {"name": "r²SCAN+U+rVV10 (U = 1.7 eV on Mn)", "program": "dft", "known_error": "On oxides and halides with a U in our tests, it told rightly whether a magnet has a net moment or is an antiferromagnet in 158 of 184, missed measured ordered moments by 0.3 μB on average, and gave an order to 10 of 11 that really have none. Its competing phases and elements may have used any of our builds. Put on one zero, their energies agreed within 0.13 meV per atom in nine of ten, but about one magnetic run in fifty ended in another state."}, "notes": ["The moments are spins alone, and a site's is that within a sphere whose radius is about 0.4 of its atom's shortest bond.", "A label such as Cl1 counts that element's sites, in the structure's order.", "In our tests on five chlorides and bromides, the gap in r²SCAN with a U was up to 1.5 eV too narrow."], "caution": "Some of these results are doubtful; see the notes after them.", "structure": {"cell": {"a": 6.978, "b": 7.792, "c": 12.128, "beta": 123.69}, "sites": [["K", "2a", 0, 0, 0], ["K", "4e", 0.2171, 0.0861, 0.7527], ["Mn", "2d", 0.5, 0, 0.5], ["Cl", "4e", 0.1779, 0.1562, 0.4565], ["Cl", "4e", 0.2696, 0.7173, 0.4321], ["Cl", "4e", 0.3959, 0.0402, 0.2844]], "relaxed_in": "r²SCAN+U+rVV10 (U = 1.7 eV on Mn)", "starting_structure": "a calculated one from the Alexandria database"}, "values": {"magnetic_order": "ferromagnetic", "kind_of_order_is_decided_in_this_method": false, "net_moment_μB_per_formula_unit": 4.0, "magnetisation_T": 0.17, "site_moments_μB": {"Mn": 3.78, "Cl1": -0.04, "Cl2": 0.05, "Cl3": -0.04}, "list_of_orders": [{"order": "spins opposed in all of the Mn–Mn pairs at 6.98 Å and none at 7.21 Å", "energy_meV_per_magnetic_atom": 0.0}, {"order": "parallel spins", "energy_meV_per_magnetic_atom": 0}, {"order": "spins opposed in all of the Mn–Mn pairs at 6.98 Å and half at 7.21 Å", "energy_meV_per_magnetic_atom": 0.0}, {"order": "spins opposed in none of the Mn–Mn pairs at 6.98 Å and half at 7.21 Å", "energy_meV_per_magnetic_atom": 0.1}]}, "ground_state": {"method": "r²SCAN+U+rVV10", "program": "dft", "energy_above_hull_meV_per_atom": 31}, "notes_on_the_results": {"notes": ["By their coarse meshes of k-points, the list's energies can be several meV off.", "The lowest orders that were compared lie within 1 meV per magnetic atom of each other, so in this method the crystal would order only below about 10 K, if at all, unless other pairs of spins couple more strongly.", "Another structure of this formula, one built by analogy with a form of K₃ScCl₆, in space group P2_1/c too but with its atoms arranged differently, lies 29 meV per atom below the crystal.", "The magnetic order is undecided, since the lowest states are too close to rank with confidence. One of them has opposed spins and no net moment, and the values are for another.", "This is the lowest state found from six collinear starts. The list's distances and energies, per Mn, are from rougher runs with fewer k-points, on the structure relaxed from parallel spins. With the full k-points, and relaxed only where that promised a gain, the best other state lies within 0.1 meV per Mn of it. The gap depends on the order: in r²SCAN+U+rVV10 and on the same k-points, another state, with opposed spins and no net moment, has a gap that is 0.08 eV wider. The list leaves out further states, from +0.3 up.", "The electrons with a U may settle in several states, and this is the lowest that a search found in this cell."]}}